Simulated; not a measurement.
{"formula": "Co3O2F4", "space_group": "P-1", "property": "electric field gradients and quadrupole couplings", "method": {"name": "r²SCAN+U (U = 2.3 eV on Co)", "program": "dft", "known_error": "In our tests on 74 crystals, none a known magnet or with a U, 83 quadrupole couplings lay typically 10% from the measured ones, but small ones can be far off, and in four salts with nearly degenerate d orbitals Fe's Mössbauer splittings were mostly 1.6 to 3 times too large."}, "notes": ["The gradients are for atoms at rest. Vzz is the tensor's principal value of largest size. A coupling is the size of eQVzz/h, for the isotope's tabulated quadrupole moment Q (Stone, IAEA, INDC(NDS)-0833, 2021). A site's number counts its element's sites in the structure's order.", "The gradients are those of the magnetic state, whose order, uneven filling of the orbitals or slight distortion can give a site a gradient or an asymmetry that the structure's symmetry forbids. Where it makes a site's atoms differ, the largest is given. An NQR line leaves out the hyperfine field of that order, which would split it.", "The remaining notes are on the crystal's structure and ground state.", "r²SCAN+U can choose the wrong magnetic order, or give one to a crystal that really has none."], "caution": "Some of these results are doubtful; see the notes after them.", "values": {"sites": {"Co1": {"Vzz_1e21_V_per_m2": -9.96, "asymmetry": 0.88, "Vzz_axis": "at 42° to its shortest bond (to O)", "isotope": "59Co", "quadrupole_coupling_size_MHz": 101, "highest_NQR_line_MHz": 19.9}, "Co2": {"Vzz_1e21_V_per_m2": -7.02, "asymmetry": 0.39, "Vzz_axis": "towards a neighbouring F", "isotope": "59Co", "quadrupole_coupling_size_MHz": 71.3, "highest_NQR_line_MHz": 15.0}, "Co3": {"Vzz_1e21_V_per_m2": 10.2, "asymmetry": 0.61, "Vzz_axis": "towards a neighbouring O", "isotope": "59Co", "quadrupole_coupling_size_MHz": 103, "highest_NQR_line_MHz": 21.3}, "Co4": {"Vzz_1e21_V_per_m2": -8.99, "asymmetry": 0.69, "Vzz_axis": "at 81° to its shortest bond (to O)", "isotope": "59Co", "quadrupole_coupling_size_MHz": 91.3, "highest_NQR_line_MHz": 18.6}, "O1": {"Vzz_1e21_V_per_m2": -5.01, "asymmetry": 0.42, "isotope": "17O", "quadrupole_coupling_size_MHz": 3.1, "highest_NQR_line_MHz": 0.902}, "O2": {"Vzz_1e21_V_per_m2": -4.26, "asymmetry": 0.39, "isotope": "17O", "quadrupole_coupling_size_MHz": 2.64, "highest_NQR_line_MHz": 0.769}, "F1": {"Vzz_1e21_V_per_m2": -8.48, "asymmetry": 0.62}, "F2": {"Vzz_1e21_V_per_m2": -8.1, "asymmetry": 0.15}, "F3": {"Vzz_1e21_V_per_m2": -8.87, "asymmetry": 0.55}, "F4": {"Vzz_1e21_V_per_m2": -8.5, "asymmetry": 0.76}}}, "structure": {"cell": {"a": 5.522, "b": 5.534, "c": 7.185, "alpha": 72.49, "beta": 73.39, "gamma": 72.41}, "sites": [["Co", "1a", 0, 0, 0], ["Co", "1b", 0, 0, 0.5], ["Co", "2i", 0.3111, 0.3146, 0.1554], ["Co", "2i", 0.3055, 0.3704, 0.6774], ["O", "2i", 0.0286, 0.6661, 0.6608], ["O", "2i", 0.2387, 0.2264, 0.9674], ["F", "2i", 0.0954, 0.1161, 0.7003], ["F", "2i", 0.3074, 0.6899, 0.994], ["F", "2i", 0.3781, 0.9477, 0.3416], ["F", "2i", 0.4247, 0.4261, 0.3612]], "relaxed_in": "r²SCAN+U (U = 2.3 eV on Co)", "starting_structure": "a calculated one from the Materials Project"}, "ground_state": {"method": "r²SCAN+U", "program": "dft", "energy_above_hull_meV_per_atom": 95, "magnetic_order": "ferrimagnetic", "kind_of_order_is_decided_in_this_method": false}, "notes_on_the_results": {"notes": ["By Löwdin's projections, Co1's d orbitals hold 7.15 electrons, and dxy + dx²−y² − (dxz + dyz)/2 − dz² is −0.29, with z along the axis of Vzz; Co3's d orbitals hold 6.91 electrons, and dxy + dx²−y² − (dxz + dyz)/2 − dz² is +0.57, with z along the axis of Vzz; Co4's d orbitals hold 7.05 electrons, and dxy + dx²−y² − (dxz + dyz)/2 − dz² is −0.36, with z along the axis of Vzz. These counts move charge from anions to cations, so they compare only between sites with like neighbours, and to about 0.03 electron. A positive imbalance makes Vzz more positive, but uneven p orbitals, which aren't counted, often outweigh it.", "At O1, O2, F1, F2, F3 and F4, a coarser mesh of k-points may change the gradient by up to a quarter, or by 0.04 × 10²¹ V/m² where it is small.", "Where the asymmetry is near 1, Vzz's sign and axis say little.", "The remaining notes are on the crystal's structure and ground state.", "Another structure of this formula, one from the Materials Project in space group Pmn2_1, lies 17 meV per atom below the crystal.", "The electrons with a U may settle in several states, and this is the lowest that a search found in this cell.", "The crystal comes out as a metal with its U, which suits insulators: a U favours moments, and an order of charges or orbitals that would open a gap can be missed."]}, "run_times": {"this_property": ["r²SCAN+U single point with electric field gradients, 2 runs (18 atoms, spin-polarised): 3.8 min (480 k-points) and 9.8 min (1,040 k-points) on 16 vCPUs (Intel Xeon).", "r²SCAN+U single point (18 atoms, 480 k-points, spin-polarised): 6.9 min on 16 vCPUs (Intel Xeon).", "Together these used 5.4 vCPU-hours."]}}